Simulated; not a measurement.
{"formula": "Pb4FeSb6S14", "space_group": "P2_1/c", "property": "the elastic constants, and the bulk, shear and Young's moduli, in HSE06", "method": {"name": "small strains in HSE06, starting from the crystal as relaxed in HSE06", "program": "dft", "run_in": "HSE06", "as_run": ["The DFT code strained the relaxed crystal in HSE06. Its stresses aren't corrected for its coarse k-mesh, since we make no such correction for a magnetic insulator."], "by_quantity": ["bulk modulus: HSE06, Hill's mean"], "in_general": "The crystal is relaxed in HSE06, with D3 dispersion if its ground state is in HSE06+D3 or has layers, chains or molecules, and strained slightly along each independent direction, in its magnetic order. Each cell's atoms are relaxed on a coarse k-mesh, and r²SCAN's change of stress on a fine one corrects for that, except in magnetic, correlated or nearly gapless insulators. The moduli are Hill's means at 0 K. The DFT code relaxes the crystal and each strained cell's atoms, and gives the stresses. Our own scripts combine them and fit the constants."}, "notes": ["The DFT code strained the relaxed crystal in HSE06. Its stresses aren't corrected for its coarse k-mesh, since we make no such correction for a magnetic insulator."], "structure": {"cell": {"a": 4.068, "b": 19.491, "c": 15.853, "beta": 92.24}, "sites": [["Pb", "4e", 0.0447, 0.1382, 0.1824], ["Pb", "4e", 0.0763, 0.2436, 0.4234], ["Fe", "2a", 0, 0, 0], ["Sb", "4e", 0.3586, 0.6616, 0.8751], ["Sb", "4e", 0.3549, 0.5568, 0.1057], ["Sb", "4e", 0.3901, 0.0561, 0.8164], ["S", "4e", 0.0162, 0.6009, 0.5864], ["S", "4e", 0.0343, 0.0108, 0.2843], ["S", "4e", 0.066, 0.1071, 0.4962], ["S", "4e", 0.113, 0.2013, 0.715], ["S", "4e", 0.4057, 0.731, 0.453], ["S", "4e", 0.4339, 0.6628, 0.1862], ["S", "4e", 0.4697, 0.5458, 0.4049]], "relaxed_in": "HSE06", "starting_structure": "a measured one from the Crystallography Open Database"}, "values": {"bulk_modulus_in_HSE06_in_GPa": 23, "shear_modulus_in_HSE06_in_GPa": 12, "Young's_modulus_in_HSE06_in_GPa": 31}, "notes_on_the_results": {"notes": ["Elastic constants in GPa (atoms relaxed under strains of about 1%, x along a and y in the plane of a and b): C₁₁ = 42.6, C₁₂ = 14.5, C₁₃ = 24.3, C₂₂ = 32.2, C₂₃ = 10.6, C₃₃ = 37.9, C₄₄ = 16.9, C₅₅ = 17.8, C₆₆ = 9.4, C₁₅ = 5.9, C₂₅ = 0.9, C₃₅ = 0.5, C₄₆ = 0.0.", "A polycrystal, by Hill's mean: bulk modulus 22.7 GPa, shear modulus 12.2 GPa, Young's modulus 31.0 GPa, Poisson's ratio 0.27."]}, "run_times": {"this_calculation": ["HSE06 relaxation in a fixed cell for the elastic constants, 9 runs (50 atoms, 4 k-points, spin-polarised): from 4.6 min (7 steps) to 8.8 min (9 steps) on 32 vCPUs, summing to 55 min."]}}